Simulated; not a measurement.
{"formula": "Y2RhSi2", "space_group": "C2/m", "property": "dilute substitutional solute", "of": {"solute": "Zr"}, "method": {"name": "r²SCAN supercell, relaxed in a fixed cell and corrected for its strain", "program": "dft", "known_error": "In pure non-magnetic metals, plain r²SCAN missed 22 measured heats of solution by 0.13 eV on average and up to 0.5, 32 changes of volume by 0.6 Å³ and up to 3.8, with transition metals' the worst, and 18 bindings with a vacancy by 0.07 eV and up to 0.2, and all three heats at saturation were 0.3 to 0.7 eV too high; no compound was checked; no magnet was checked in this functional."}, "notes": ["One atom of Zr took the place of one of Y or Rh or Si in a ferromagnetic supercell of 50 atoms that repeats every 10.1 Å, and the atoms were relaxed in the fixed cell. Each of five unlike sites was calculated.", "An element's sites are numbered in the order in which the structure lists them.", "The remaining notes are on the crystal's structure and ground state.", "r²SCAN can give a metal moments that are too large, or that the real one lacks, and can choose the wrong order."], "structure": {"cell": {"a": 10.627, "b": 4.199, "c": 10.063, "beta": 119.04}, "sites": [["Y", "4i", 0.0031, 0, 0.1776], ["Y", "4i", 0.1861, 0, 0.6043], ["Rh", "4i", 0.2714, 0, 0.1205], ["Si", "4i", 0.3576, 0, 0.9352], ["Si", "4i", 0.4943, 0, 0.6231]], "relaxed_in": "r²SCAN", "starting_structure": "a calculated one from the Materials Project"}, "values": {"replaces": "Y", "site": ["Y", "4i", 0.0031, 0, 0.1776], "heat_of_solution_from_its_element_eV": -0.61, "chemical_potential_of_the_replaced_atom_for_that_heat_from_its_element_eV": -0.77, "heat_of_solution_at_saturation_eV": 0.31, "change_of_volume_Å3_per_solute_atom": -7.3, "solute_moment_μB": 0.1}, "ground_state": {"method": "r²SCAN", "program": "dft", "energy_above_hull_meV_per_atom": 0, "magnetic_order": "ferromagnetic"}, "notes_on_the_results": {"notes": ["Its heat of solution on Y1 is −0.61 eV, counted from ω-Zr (space group P6/mmm, lower in r²SCAN than its usual form), so dissolving it gives off heat. That is for the growth of the host that favours the solute most, with a chemical potential, counted from the element at 0 K, of −0.77 eV for Y, in equilibrium with solid Y₃RhSi₃ from the Materials Project and solid YRh₂Si₂ from the Materials Project. The heat would be −0.50 eV on Y2, 0.49 eV on Rh, 0.90 eV on Si1 and 2.02 eV on Si2, in the growth that favours each. So those differences needn't be site preferences. The Zr prefers the site of Y1 to that of Rh by 1.10 eV where the host is grown poorest in Y, the site of Y1 to that of Rh by 0.75 eV where it is poorest in Rh, and the site of Y1 to that of Rh by 0.76 eV where it is poorest in Si. At saturation the heat on Y1 is 0.31 eV, with chemical potentials, counted from the elements at 0 K, of −0.84 eV for Zr and −0.71 eV for Y, in equilibrium with solid YRh₂Si₂ from the Materials Project, solid ZrRhSi (structure by analogy) and solid Y₂Zr₃Si₄ from Alexandria. That heat depends on how stable solid ZrRhSi and solid Y₂Zr₃Si₄ really are, for which only a predicted structure was used. The higher the heat at saturation, the less dissolves.", "With the Zr on Y1, relaxing moves the nearest atoms: 7 Si by between 0.09 Å inwards and 0.02 Å outwards; 4 Rh by 0.03 Å inwards. The Zr ends 0.03 Å off the site, and as nearest neighbours has 7 Si at 2.81 to 3.42 Å and 4 Rh at 2.94 to 3.16 Å. By the cell's stress and the host's bulk modulus, each atom of Zr would shrink the crystal by 7.3 Å³, or 37% of a mean atom's volume. For the fixed cell's strain, 0.01 eV has been taken off its energy there. The Zr has a moment of 0.13 μB, along the host's. It changes the crystal's net moment by +0.19 μB.", "On Y2 the Zr would change the volume by −7.0 Å³, has a moment of 0.37 μB along the host's, and has 6 Si at 2.83 to 3.16 Å, 2 Rh at 3.30 Å and 1 Y at 3.41 Å. On Rh it would change the volume by +13.2 Å³, has next to no moment, and has 4 Si at 2.59 to 2.69 Å. On Si1 it would change the volume by +13.7 Å³, ends 0.56 Å off the site, has next to no moment, and has 3 Rh at 2.52 Å and 1 Si at 2.91 Å. On Si2 it would change the volume by +11.4 Å³, has a moment of 0.11 μB against the host's, and has 1 Rh at 2.60 Å, 1 Si at 2.67 Å and 6 Y at 2.99 to 3.12 Å.", "No site between the atoms was calculated. Each cell was relaxed again after the Zr had been pushed 0.3 Å off its place, so that no symmetry could hold it. That gained no more than 0.02 eV. A lower form may still have been missed. Zero-point motion and the entropy of vibrations are left out."]}, "run_times": {"this_property": ["Choice of a supercell: 2 s on 16 vCPUs (Intel Xeon).", "r²SCAN single point, 18 runs (spin-polarised): from 38 s (50 atoms, 16 k-points) to 7.0 min (50 atoms, 168 k-points) on 16 vCPUs, summing to 38 min.", "r²SCAN relaxation in a fixed cell, 15 runs (50 atoms, 16 k-points, spin-polarised): from 43 s (4 steps) to 2.6 min (6 steps) on 16 vCPUs, summing to 20 min.", "Together these used 16 vCPU-hours.", "Its runs, timed or not, include those on the perfect crystal, but not any shared ones behind its elements' energies and its competing phases."]}}